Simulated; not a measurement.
{"formula": "Cr2MnCo5", "space_group": "I4/mmm", "property": "magnetic moments under pressure", "method": {"name": "r²SCAN, from cells of slightly less and more volume with the shape and atoms relaxed, at 0 K", "program": "dft", "known_error": "In our tests of r²SCAN on three strongly magnetic metals, the net moment's fall with pressure was within 12% of the measured one in two of them, but three times too small in YFe₂, and in 29 crystals whose d ln m/d ln V was 1 or more, another meta-GGA found no magnetic order in half, and typically differed by a factor of two in the rest."}, "notes": ["r²SCAN can give V, Cr or Mn moments that are too large, or that the real metal lacks, and may then make it far too soft. In one test, on ten metals in which a third or more of the atoms were of those elements and had at least 1 μB, three bulk moduli were 24 to 43% below the measured ones, and the rest within 18%.", "The remaining notes are on the crystal's structure and ground state.", "r²SCAN puts the magnetic metals Cr, Fe and Co too low in energy beside many of their compounds, so one that has been made can seem unstable, most of all where that element is among its competing phases.", "r²SCAN can give a metal moments that are too large, or that the real one lacks, and can choose the wrong order."], "caution": "Some of these results are doubtful; see the notes after them.", "structure": {"cell": {"a": 3.495, "c": 15.501}, "sites": [["Cr", "4e", 0, 0, 0.2474], ["Mn", "2a", 0, 0, 0], ["Co", "2b", 0, 0, 0.5], ["Co", "8g", 0, 0.5, 0.1227]], "relaxed_in": "r²SCAN", "starting_structure": "a calculated one from the Alexandria database"}, "values": {"log_moment_slope_with_log_volume": 1.08, "hydrostatic_bulk_modulus_GPa": 135}, "ground_state": {"method": "r²SCAN", "program": "dft", "energy_above_hull_meV_per_atom": 171, "magnetic_order": "antiferromagnetic"}, "notes_on_the_results": {"notes": ["With 2% less and more volume (steps of 0.02 in ln V), and the shape and atoms relaxed, in the same magnetic order, the pressure changes by +2.79 and −2.61 GPa, which is a bulk modulus of 135 GPa. Each 1% of volume changes a by 0.26% and c by 0.48%.", "The integral of the spin density's size, which is 2.37 μB per atom, changes by −2.26% when squeezed and by +2.06% when stretched, so d ln m/d ln V is 1.08.", "Its elastic constants didn't settle whether the structure is mechanically stable, and these results are for it with its symmetry kept."]}, "run_times": {"this_property": ["r²SCAN relaxation in a fixed cell, 7 runs (16 atoms, 484 k-points, spin-polarised): from 12 s (1 step) to 82 s (3 steps) on 16 vCPUs, summing to 4.8 min."]}}